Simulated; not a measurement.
{"property": "XPS core-level shifts at a defect", "host": "bixbyite Y₂O₃", "formula": "Y2O3", "space_group": "Ia-3", "defect": "Cl on a site of O", "symbol": "Cl_O(+1)", "charge": 1, "series": ["Core-level shifts of the host's atoms around a guest on a site of O in bixbyite Y₂O₃"], "method": "Every value is calculated by DFT, and not measured, in the plane-wave PAW program VASP 6.6.1. The cell has 160 sites, on a lattice from r²SCAN in our DFT code, with one mean-value k-point, a cutoff of 410 eV and the PAW files Cl_GW, O and Y_sv. The start is the lowest state of this charge in an earlier search of many sites, shapes and spins, in r²SCAN and HSE06. Its relaxation is in the meta-GGA r²SCAN, as a closed shell. That state's bonds, charges and core levels are used to choose at most three atoms, within 5.5 Å of the defect. On that structure, r²SCAN, the screened hybrid HSE06 and the GGA PBEsol give each one's binding energy as the difference of two total energies (ΔSCF), without and with a whole core hole. Its electron leaves the cell, the valence electrons relax, and the atoms and the other core electrons are held. The hole has no spin, and there is no spin–orbit coupling. Such an energy holds a constant of the PAW file, so only its shift is given, from a reference in the same supercell. Our own code aligns each cell with the perfect one by its far atoms' core levels, and takes out the potential of a charged defect's images, as Kumagai and Oba's point charges (Phys. Rev. B 89, 195205) in the crystal's calculated static permittivity. Bader charges are from critic2, with the smooth valence density summed in the whole density's basins, so they can differ from all-electron ones. The warm-ups start from neutral atoms' density, which in a charged cell draws a harmless warning from VASP's mixer (BRMIX).", "definitions": "A positive shift is to a higher binding energy. It's that between two peaks of one sample, with one Fermi level, in the limit of few defects. A defect that moves the Fermi level also moves all the peaks together, which isn't counted. A charged defect's own potential is counted, with no screening by free carriers or by a nearby defect of the other sign. The initial-state part is from the Kohn–Sham core level in the ground state, and the screening part is the rest, which is negative where the electrons screen the hole better than at the reference. The final state is the one that an SCF with a closed shell reached, and there are no satellites, widths or intensities. Few atoms lie beside a dilute defect, so a shift doesn't show that its peak could be seen. A small v is a vacancy.", "lab_check": "This method missed its lab check, whose mark was a mean miss of 25%. On 36 shifts of a host's atom with one or two known bonds changed, r²SCAN's mean miss was 0.63 eV, or 56% of the measured shifts' mean size (59% in HSE06 and 52% in PBEsol). Of the 34 that were measured at 0.3 eV or more, it gave 33 the right sign and 1 almost no shift, but it gave the smaller shift of Si–H in silicon the wrong sign. All are lines of O, C, Si, Ge or As, so no metal's line was checked, and none was measured at a lone defect in a bulk crystal. They are of the same bond at a surface, at an interface or in a film, where its strain, screening and charge differ. Our shift was too large in 13 of the 14 where our defect was charged (mostly O–H), and too small in 15 of the 22 where it was neutral. On 6 shifts between two forms of a guest, mostly in heavily doped or implanted samples, r²SCAN's mean miss was 2.55 eV (89%), with every sign right. Most of that miss is from two shifts in SiO₂ between forms of opposite charge, which it made about 2.5 times too large.", "known_error": "In our tests in r²SCAN, a cell about twice as large moved 35 shifts at 16 charged defects by a mean 0.02 eV (1.5% of their mean size) and at most 0.08, and 12 shifts at 6 neutral ones by a mean 0.04 eV (6%) and at most 0.15, at a deep defect in silicon. A cutoff of 600 eV with harder PAW files for the light elements moved 20 shifts by a mean 0.01 eV (0.7%). Like atoms' core levels in the perfect cells differ by up to 0.04 eV, and mostly by under 0.01, so a shift of under 0.1 eV means little. Searching 61 defects again, with three times the random moves, found a lower state at 7 of their 183 stable charges (4%).", "notes": ["Cl's own line isn't given, as this defect is the reference for Cl's other forms in this crystal."], "lines": [{"line": "Y 3d", "atom": "Y5", "which": "the Y whose bonds the defect changes most, or one of several such, which is on or near a site of its own, 2.8 Å from the nearest part of the defect", "neighbours_in_r²SCAN": "5 O at 2.16 to 2.29 Å and 1 Cl at 2.76 Å", "Bader_charge_in_r²SCAN_e": 2.19, "against": "the line of Y on the same kind of site in the perfect crystal", "shift_eV": {"r²SCAN": 0.56, "HSE06": 0.58, "PBEsol": 0.52}, "shift_from_the_mean_line_of_all_its_sites_eV": {"r²SCAN": 0.53, "HSE06": 0.56, "PBEsol": 0.5}, "agreement_between_methods": "The three methods agree on the sign. They span 0.06 eV, or 11% of their mean size.", "parts_in_r²SCAN_eV": {"initial_state": 0.59, "screening": -0.03}, "alignment_and_images_included_in_r²SCAN_eV": 0.28, "reference_sites_in_r²SCAN": [{"share": 0.25, "neighbours": "6 O at 2.28 Å", "Bader_charge_e": 2.21, "shift_from_the_mean_eV": 0.08}, {"is_this_atom's": true, "share": 0.75, "neighbours": "6 O at 2.25 to 2.33 Å", "Bader_charge_e": 2.2, "shift_from_the_mean_eV": -0.03}]}, {"line": "O 1s", "atom": "O19", "which": "of the O at and around the defect, the one with the largest initial-state shift, which is on or near a site of its own, 4.7 Å from the nearest part of the defect", "neighbours_in_r²SCAN": "4 Y at 2.14 to 2.36 Å", "Bader_charge_in_r²SCAN_e": -1.45, "against": "the line of O in the perfect crystal", "shift_eV": {"r²SCAN": 0.55, "HSE06": 0.56, "PBEsol": 0.53}, "agreement_between_methods": "The three methods agree on the sign. They span 0.03 eV, or 5% of their mean size.", "parts_in_r²SCAN_eV": {"initial_state": 0.48, "screening": 0.07}, "alignment_and_images_included_in_r²SCAN_eV": 0.27, "reference_sites_in_r²SCAN": [{"neighbours": "4 Y at 2.25 to 2.33 Å", "Bader_charge_e": -1.47}]}], "structure_in_r²SCAN": {"shape": "One Cl lies 0.34 Å from a 4-fold site of O, with 4 Y at 2.52 to 2.76 Å and 6 O at 2.86 to 3.25 Å.", "largest_force_eV_per_Å": 0.03, "triplet_above_the_closed_shell_at_this_structure_and_k_point_eV": 4.9, "nearest_and_most_shifted_atoms": {"columns": "atom, x, y and z (Å from the defect's middle), Bader charge (e), and initial-state shift (eV; O 1s and Y 3d) from its own site in the perfect crystal, or for one of the defect's own atoms from its reference", "rows": ["Cl1 0.000 0.000 0.000 -0.78 –", "Y2 2.048 1.001 -1.071 +2.14 +0.25", "Y3 -1.458 -2.038 -0.649 +2.17 +0.45", "Y4 -1.461 0.873 1.968 +2.17 +0.45", "Y5 1.462 -1.507 1.797 +2.19 +0.59", "O6 0.254 1.932 -2.099 -1.45 +0.21", "O7 -2.761 -0.585 0.725 -1.47 +0.29", "O8 2.984 -0.615 0.342 -1.47 +0.36", "O9 0.187 -3.018 0.680 -1.47 +0.36", "O10 -0.199 -0.652 3.091 -1.47 +0.38", "O11 -2.312 -0.675 -2.175 -1.46 +0.26", "O12 -2.300 2.327 0.433 -1.46 +0.25", "O13 2.621 2.270 0.679 -1.46 +0.30", "O14 0.187 2.216 2.778 -1.46 +0.29", "O15 -0.220 -2.987 -2.195 -1.46 +0.31", "O16 2.642 -0.507 -2.584 -1.46 +0.29", "O17 -2.693 -3.515 0.308 -1.45 +0.40", "O18 3.142 2.433 -2.262 -1.45 +0.42", "O19 -2.688 1.975 3.327 -1.45 +0.48", "O20 2.573 -3.069 2.786 -1.46 +0.42"]}, "primitive_cell_Å": ["5.3045 5.3045 5.3045", "5.3045 -5.3045 -5.3045", "-5.3045 5.3045 -5.3045"], "supercell_matrix": [[-1, 1, 0], [0, -1, 1], [1, 2, 1]], "nearest_image_Å": 15}, "run_times": ["r²SCAN relaxation in VASP, with core levels and a triplet's single point (160 atoms): 1,217 s on 16 vCPUs (AMD EPYC).", "r²SCAN relaxation of the perfect cell in VASP, with core levels and Bader charges (160 atoms): 566 s on 16 vCPUs (AMD EPYC).", "r²SCAN single point in VASP, and its Bader charges in critic2, 2 runs (160 atoms): 362 to 779 s each on 16 vCPUs (AMD EPYC, Intel Xeon).", "r²SCAN single points without a core hole and with each, in VASP, from a semilocal warm-up, 3 runs (160 atoms): 897 to 3,636 s each on 16 vCPUs (AMD EPYC, Intel Xeon).", "HSE06 single point without a core hole, in VASP, from a semilocal warm-up, 2 runs (160 atoms): 3,413 to 3,844 s each on 16 vCPUs (AMD EPYC).", "HSE06 single point with a core hole, in VASP, from a semilocal warm-up, 5 runs (160 atoms): 2,339 to 4,367 s each on 16 vCPUs (AMD EPYC, Intel Xeon).", "PBEsol single points without a core hole and with each, in VASP, from a semilocal warm-up, 3 runs (160 atoms): 494 to 1,552 s each on 16 vCPUs (AMD EPYC).", "PBEsol single point without a core hole, in VASP, from a semilocal warm-up (160 atoms): 256 s on 16 vCPUs (AMD EPYC)."]}